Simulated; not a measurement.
{"material": "amorphous Hf₅₉Si₄₁ oxynitride with 33% N", "nominal_atomic_percent": {"Hf": 21.72, "N": 20.85, "O": 42.34, "Si": 15.09}, "how_its_cells_were_made": "The learned potential PET-MAD-S 1.6 cooled 6 melts of about 100 atoms (starting temperature 4200 to 4500 K) at 92 to 98 K/ps, with its pressure corrected to DFT's, to 45% of their starting temperature, and then to 300 K in a few ps. VASP, in r²SCAN+rVV10 without spin, then relaxed each glass's atoms and volume at 0 K. Springs kept the hot anions from pairing. So fast a quench leaves more disorder than a real glass has, and the composition may really crystallise or unmix.", "cells": 6, "density": {"method": "The volume that VASP's r²SCAN+rVV10 gave after the learned potential's quench.", "known_error": "It was 4% from the measured density (root mean square) in 45 oxide glasses and dense films.", "g_per_cm3": 6.87}, "thermal_conductivity": {"method": "Calculated by the harmonic theory of Allen and Feldman, in r²SCAN+rVV10 without spin, by our plane-wave PAW DFT code. That relaxed each cell's atoms again at its volume, to 0.003 eV/Å, and found its force constants by perturbation theory, at 500 eV and Γ. They were interpolated to 4×4×4 wavevectors, with the long-ranged forces of the Born charges. A mode's diffusivity sums its couplings to the others by the heat flux, and we gave that sum's delta function a Gaussian's standard deviation of 1.3 to 1.4 meV, which is four spacings of the lower half of the modes. The modes have Bose–Einstein statistics, and the structure is frozen at every temperature. Anharmonicity, the long free paths of sound waves, any electrons' heat and a film's interfaces are left out.", "known_error": "It usually reads low, and it failed its check on films. For about 55 bulk oxide glasses at room temperature, it gave a median 0.8 of the measured value, and 0.65 to 1.1 for eight in ten. About a quarter of those were measured as diffusivities, which we multiplied by our own heat capacities. For 19 oxide and nitride films the median was 0.8 too, but that range was 0.5 to 1.6, and it predicted the changes between one laboratory's films no better than assuming none. In–Zn and In–Ga–Zn oxides read 0.45 to 0.75, and no oxide of Hf or Zr could be checked. Other temperatures are nearly unchecked, and the cold values can be much lower still, as Si₃N₄'s was at 100 K.", "numerical_tests": "In tests on three to fourteen oxide cells each, other k-points, a higher cutoff or HSE06 moved the value at 300 K by under 2%. Twice the atoms moved Al₂O₃'s by 2%, and SiO₂'s by −1 ± 8%. VASP's force constants, with our own sum, agreed within 3% in two cells.", "at_300_k_w_per_m_k": 0.653, "its_standard_error_over_the_cells": 0.02, "by_cell_at_300_k_w_per_m_k": {"1": 0.7, "2": 0.639, "3": 0.6, "4": 0.667, "5": 0.699, "6": 0.612}, "thermal_diffusivity_at_300_k_mm2_per_s": 0.295, "by_temperature_w_per_m_k": {"100 K": 0.321, "150 K": 0.438, "200 K": 0.529, "250 K": 0.599, "300 K": 0.653, "400 K": 0.726, "500 K": 0.77, "600 K": 0.798}}, "minimum_thermal_conductivity": {"method": "Cahill and Pohl's formula, for comparison, with the speeds of sound from Voigt's averages of VASP's r²SCAN+rVV10 elastic constants. For those a learned potential proposed how the ions follow a strain.", "known_error": "For about 75 oxides and nitrides, the value at 300 K was a median 1.0 times the measured one, and 0.7 to 1.6 for eight in ten. Such cells' Young's moduli average about a fifth under the measured ones, so the speeds are probably a tenth low.", "longitudinal_and_transverse_speeds_km_per_s": [5.01, 2.71], "at_300_k_w_per_m_k": 0.95, "at_high_temperature_w_per_m_k": 1.1}, "thermodynamics": {"method": "Our harmonic sums over the same r²SCAN+rVV10 modes of our DFT code, at constant volume.", "known_error": "They weren't checked against measurements. They leave out anharmonicity, expansion, the glass transition and the configurational entropy.", "heat_capacity_j_per_g_k": {"100 K": 0.128, "150 K": 0.192, "200 K": 0.245, "250 K": 0.288, "300 K": 0.322, "400 K": 0.369, "500 K": 0.399, "600 K": 0.418}, "vibrational_entropy_at_300_k_j_per_k_and_mole_of_atoms": 17.5, "zero_point_energy_mev_per_atom": 83.8}, "vibrations": {"method": "Our sums over the same harmonic r²SCAN+rVV10 modes and Allen–Feldman diffusivities of our DFT code, with the cells pooled. A participation ratio is 1 where all atoms share a mode's energy equally.", "known_error": "They weren't checked against measurements. In four cells of various glasses, VASP's wavenumbers agreed within about 5 cm⁻¹ (root mean square). So small a cell describes the lowest band poorly, and overstates a localised mode's participation ratio.", "columns": ["per cent of the modes", "their mean diffusivity in mm²/s", "per cent of the conductivity at 300 K", "their mean participation ratio at Γ", "per cent of the infrared intensity at Γ, by the Born charges of every cell"], "by_wavenumber_per_cm": {"0 to 100": [8.6, 0.528, 22.4, 0.18, 0.7], "100 to 200": [15.9, 0.322, 24.5, 0.26, 2.8], "200 to 300": [12.8, 0.264, 15.0, 0.35, 8.5], "300 to 400": [12.3, 0.25, 12.2, 0.33, 10.2], "400 to 500": [11.5, 0.236, 9.3, 0.32, 12.1], "500 to 600": [10.8, 0.239, 7.5, 0.29, 14.1], "600 to 700": [6.7, 0.244, 3.9, 0.24, 10.4], "700 to 800": [5.6, 0.194, 2.0, 0.18, 9.1], "800 to 900": [5.9, 0.177, 1.5, 0.14, 12.0], "900 to 1000": [5.2, 0.197, 1.1, 0.13, 10.1], "1000 to 1100": [3.5, 0.162, 0.5, 0.08, 7.6], "1100 to 1200": [1.2, 0.096, 0.1, 0.03, 2.4]}}, "dielectric_response": {"method": "Perturbation theory in r²SCAN+rVV10 by our DFT code, on a shifted 2×2×2 mesh, with the ions' part from the harmonic modes at Γ. One soft mode can dominate that part in a cell, so these are medians over every cell.", "known_error": "These weren't themselves checked against measurements. In 356 oxide cells both constants were a median 2% above those of a method in VASP, whose static constant erred by about 25% against measured oxides. That one was 1.6 to 1.8 times too high for five of nine films with much La or Zr, and only 0.4 to 0.6 of the four highest measured constants, those of Nb₂O₅, SrTa₂O₆, LaLuO₃ and a bismuth borate.", "electronic_dielectric_constant": 4.25, "static_dielectric_constant": 14.6, "mean_born_charges_e": {"Hf": 4.71, "N": -2.69, "O": -2.3, "Si": 3.4}}, "run_times": ["r²SCAN+rVV10 relaxation, perturbation theory with a field and Allen–Feldman sums in our DFT code, 6 runs (98 to 103 atoms): 648 to 1,022 s each on 16 vCPUs (AMD EPYC)."]}